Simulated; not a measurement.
{"film": "amorphous In–W–Zn oxide (In:W:Zn = 3:1:2)", "defect": "one added H", "series": "Added H atoms in amorphous In–W–Zn oxide (In:W:Zn = 3:1:2), from site to site", "method": "Plane-wave PAW DFT in our DFT code, at the one k-point (¼, ¼, ¼) and at the film's own fixed lattice. r²SCAN found the structures, with the middle of a smooth cutoff at 330 eV in the searches and then at 540 eV. HSE06, DD-PBE0 and HISS are single points at those structures, at 510 eV. DD-PBE0 has 1/ε∞ = 0.254 of exact exchange, by the film's calculated ε∞, and HISS is a double range-separated hybrid. An even number of electrons was relaxed without spin, and then tested for a lower magnetic state in r²SCAN, but in the hybrids' single points only at saddles with a narrow gap, and where W has about a fifth or more of r²SCAN's highest filled level. \"HSE06, relaxed\" is no single point, but has each structure converged again in HSE06. At each charge DFT relaxed starting structures about the site, and for a full shell that stayed there a learned potential proposed more. The lowest form at the site was taken, which needn't be the lowest in the cell. Where hops were searched, it then settled, step by step, into any lower minimum that it reaches with its electrons kept, either over less than 0.2 eV or, if that minimum is no hop away, by a way no higher than its lowest hop. Values are for the settled form unless they say otherwise. No search was made for single electrons on one or two W ions, which r²SCAN may not hold. H was searched throughout one sphere, of radius 3.5 Å about an O, so its forms lie at different places. At +1 it's a hydroxyl. At −1 it was searched as H⁻ on metal, and separately as a hydroxyl beside two electrons that metals trap within 4.2 Å of the H, and a level takes the lower of those in each method unless it says otherwise. That second search mostly began by drawing two metals together as the O between them made way, or by making room for a lone pair on any Sn, Sb or Ge. It had no learned potential, hops or settling, so how fast its form arises is unknown, and charge 0 wasn't started from it. A hop moves an O or H by over 1.5 Å to another site, or changes what an H is bonded to. It keeps any trapped electrons at every minimum and saddle on its way, and in r²SCAN has a barrier back of at least 0.15 eV. Its barrier is r²SCAN's highest saddle over the start, with no zero-point energy or correction for images. Where it has several, those within 0.1 eV of that one were tested too, and some lower ones, as where its prefactor is large. Its rate adds the waiting time over any of them that lengthens the wait by a quarter or more in some method. An untested one may still be the slowest. A rate is along that one way, and counts no time in any minimum but the start. A hop's end may fall further. A single hop may be undone, so these aren't the activation energies of diffusion. Climbing-image nudged elastic bands (NEBs) ran towards the likeliest neighbouring minima. A saddle was sought at each hump, and any that converged was relaxed down both sides, until saddles, or NEBs with no hump, joined the two ends, or a few rounds had run. The lowest hops found are given, with each sort of end in turn. Rates are from harmonic transition-state theory with quantum modes and no thermal expansion, times Skodje and Truhlar's tunnelling factor for a parabolic barrier. A prefactor is one saddle's rate divided by exp(−barrier/kT), so it includes the zero-point energy, which the barrier leaves out. Every method's rate has r²SCAN's prefactor, in which any other mode within 15 cm⁻¹ of zero counts as 15. The modes are the whole cell's, at the lower cutoff. Structures and charges are r²SCAN's. A metal counts as bonded to O and to H within 2.65 and 2.45 Å for In, 2.55 and 2.25 Å for W and 2.5 and 2.25 Å for Zn. A bond to O is broken or made if it passes that by 0.15 Å on both sides. Coordinates are in Å from the O, the vacant site, the H or the middle of two H.", "film's_making": "The film is modelled by 6 cubic and periodic cells of 155 atoms, with no surface and no hydrogen of their own. They're fully oxidised (In at +3, W at +6, Zn at +2), so no cation dopes them, and they have no carriers. A learned potential cooled each from a melt, at 30 K/ps from 1,900 to 700 K, at no pressure. Its cations began mixed at random, and cells so small can't show whether they would separate. r²SCAN relaxed the cells to zero pressure, though a cube keeps a shear stress, mostly of 1 to 2 GPa, and aged them: it put a vacancy (neutral, and +2) or a proton at each O, or a hydride beside each metal atom, relaxed, undid that and relaxed again, and kept forms that were over 0.04 eV lower with no O–O or metal–metal bond. A wider search can still find lower ones. A sputtered or ALD film isn't made so, and its structure may differ.", "known_errors": "A random sample of defects was repeated, across some tens of amorphous oxides of In or Sn with various other cations. At the same structures, 55 r²SCAN barriers differed in VASP by 0.04 eV (root mean square; 5% of their mean). Against the RPA at the same structures, 227 barriers differed by 14% of their mean in r²SCAN, 8% in HSE06, 7% in DD-PBE0 and 18% in HISS (root mean squares). On average r²SCAN's were 7% lower, and HISS's 7% higher. The following tests are of the same methods in amorphous In–Ga–Zn oxides, and not in this film. At 34 sites r²SCAN's search was repeated with twice the effort and another seed. Of their 50 lowest barriers, 37 stayed within 0.05 eV. The rest moved by a median of 24%, and three several-fold, mostly as the defect began in another form. At the full cutoff and with opposite finite differences, 12 hops' r²SCAN prefactors moved by 0.08 of a decade (root mean square; 20%), but the harmonic approximation itself wasn't tested. Converged again in cells eight times as large, in r²SCAN at the lower cutoff, 61 barriers moved by 0.10 eV (root mean square; 12% of their mean), and most where the defect rearranges the film widely. Nine more had saddles whose filled level lay over r²SCAN's conduction edge or within 0.3 eV of it, and at least four of those ionised. Even with their electrons kept at the defect, the nine fell by 25% on average (17% in HSE06 at those structures), and two by over 75%. ", "lab_check": "Nothing that this method gives for defects in this film has been checked against measurements. Against six measured amorphous oxides with Sn or Mg, HSE06's gaps were on average 31% too narrow, and HISS's and DD-PBE0's 12 and 15% off (root mean squares). What follows is of the same method in oxides of In, Ga and Zn alone. We found no measurement of single hops in a film, or of H⁻'s, so only H⁺'s long-range diffusion was tested. For H⁺ in crystalline In₂O₃, HSE06's diffusivity at 450 °C was 6 times the measured one, within our bar of 30 times, but its activation energy was 44% (0.21 eV) too high, which misses our bar of 25%. In amorphous InGaZnO₄, HSE06's diffusivity (a geometric mean of eight cells) was off from four measured ones by a factor of 12 (from the logarithms' root mean square), within the bar of 30, being about 12 times too low at 100 °C and 19 times too high at 400. Its activation energy was 54% (0.44 eV) over the slope through those four, which misses the bar of 25%, and the other methods' were 46 to 68% over. The search was widened after the first comparison, in which HSE06 had a factor of 14 and 61%. The four are from one study, by way of a later paper's figure, of films rich in H whose ratio we took to be 1:1:1, and don't lie on one line: deuterium's slope up to 200 °C is 0.89 eV, and H's from 300 °C is 1.29. In crystalline ZnO, where we set no bar as measured slopes disagree, HSE06's diffusivity at 300 °C was about 85 times two measured ones, which traps may lower. Models of films' anneals and transistors' drift that were built on like calculations have missed their tests against measurements.", "cell": {"atoms": "In30 W10 Zn20 O95", "side_Å": 12.64, "film's_density_g/cm³": 6.67}, "site": "cell 2, site 154, an O that was chosen at random, apart from its cell's others", "charges": [{"charge": "+1", "start": {"hydrogen_is": "a hydroxyl", "hydrogen": [{"nearest_O_Å": 0.984, "next_O_Å": 1.76, "between_those_O_Å": 2.74, "nearest_O's_metals": "In at 2.19 Å (5 O), In at 2.22 Å (6 O), In at 2.44 Å (6 O)", "Bader_charge_e": 0.61}]}, "search": "14 relaxations at neighbouring places, 19 NEBs and 16 saddles", "hops": [{"hop": "the proton moves to another O", "saddles_on_the_way": 2, "H_moves_Å": [3.06], "film's_change": {"furthest_move": "O by 0.73 Å", "move_over_0.5_Å": "1 O", "bonds_broken": "2 In–O and 1 Zn–O", "bonds_made": "3 In–O and 1 Zn–O"}, "saddle": {"its_unstable_mode_moves_most": "H", "hydrogen": [{"nearest_O_Å": 1.199, "next_O_Å": 1.25, "between_those_O_Å": 2.37, "nearest_O's_metals": "In at 2.09 Å (5 O), In at 2.14 Å (5 O), In at 2.47 Å (6 O)", "Bader_charge_e": 0.59}], "atoms_within_3.5_Å_of_the_moving_H_xyz": "H 0.00 0.00 0.00; O -0.95 0.30 0.66; O 1.13 -0.52 -0.11; In 0.63 -0.29 1.98; Zn -0.07 1.36 -2.23; O 0.71 2.45 -0.74; In -2.34 -0.42 -1.25; In 1.25 -1.60 -1.90; O -0.63 -0.80 -2.63; In 2.45 1.25 -0.71; In -1.68 2.26 0.52; O -1.91 1.59 -1.57; O 2.13 1.36 1.62; O 1.74 0.46 -2.53; O -1.91 -2.43 -0.73", "imaginary_wavenumber_cm⁻¹": 969}, "end": {"hydrogen_is": "a hydroxyl", "hydrogen": [{"nearest_O_Å": 0.982, "next_O_Å": 1.88, "between_those_O_Å": 2.6, "nearest_O's_metals": "In at 2.10 Å (5 O), In at 2.15 Å (5 O)", "Bader_charge_e": 0.58}]}, "end_over_the_start_eV": {"r²SCAN": 0.67, "HSE06": 0.7, "DD-PBE0": 0.7, "HISS": 0.79, "HSE06, relaxed": 0.66}, "barrier_eV": {"r²SCAN": 0.84, "HSE06": 0.92, "DD-PBE0": 0.93, "HISS": 1.1, "HSE06, relaxed": 0.9}, "barrier's_range_across_methods": {"eV": 0.25, "percent_of_their_mean": 27}, "zero-point_change_eV": -0.15, "rates": {"100 °C": {"prefactor_THz": 2200.0, "log10_of_the_rate_per_second": {"r²SCAN": 3.9, "HSE06": 2.9, "DD-PBE0": 2.8, "HISS": 0.6, "HSE06, relaxed": 3.3}, "range_in_decades": 3.4, "H's_rate_over_D's": 2.7}, "250 °C": {"prefactor_THz": 750.0, "log10_of_the_rate_per_second": {"r²SCAN": 6.7, "HSE06": 6.0, "DD-PBE0": 5.9, "HISS": 4.3, "HSE06, relaxed": 6.3}, "range_in_decades": 2.4, "H's_rate_over_D's": 2.2}, "400 °C": {"prefactor_THz": 440.0, "log10_of_the_rate_per_second": {"r²SCAN": 8.3, "HSE06": 7.7, "DD-PBE0": 7.7, "HISS": 6.4, "HSE06, relaxed": 7.9}, "range_in_decades": 1.9, "H's_rate_over_D's": 2.0}}}, {"hop": "the proton moves to another O", "saddles_on_the_way": 1, "H_moves_Å": [3.42], "film's_change": {"furthest_move": "Zn by 0.96 Å", "move_over_0.5_Å": "1 Zn", "bonds_broken": "1 In–O and 2 Zn–O", "bonds_made": "2 Zn–O"}, "saddle": {"its_unstable_mode_moves_most": "O", "hydrogen": [{"nearest_O_Å": 1.095, "next_O_Å": 1.42, "between_those_O_Å": 2.5, "nearest_O's_metals": "In at 2.12 Å (5 O), W at 2.12 Å (5 O), Zn at 2.16 Å (4 O)", "Bader_charge_e": 0.61}], "moving_O's_metals": "In at 2.06 Å (5 O), In at 2.08 Å (5 O)", "atoms_within_3.5_Å_of_the_moving_O_xyz": "O 0.00 0.00 0.00; H -1.16 -0.81 -0.17; In 0.63 -0.76 -1.81; In -0.32 0.57 1.98; O -2.11 -1.28 -0.43; In 1.69 2.10 -0.55; O 1.02 1.31 -2.38; O -1.31 0.08 -2.59; O -2.22 1.30 1.49; O 1.32 2.11 1.69; Zn -0.82 2.15 -2.01; O 0.43 -1.24 2.77; O -0.12 3.18 -0.45; O -0.01 -2.82 -1.53; O 3.06 0.54 -0.85; In -3.12 0.38 -1.26; O 2.87 -1.62 0.76", "imaginary_wavenumber_cm⁻¹": 258}, "end": {"hydrogen_is": "a hydroxyl", "hydrogen": [{"nearest_O_Å": 0.977, "next_O_Å": 1.83, "between_those_O_Å": 2.79, "nearest_O's_metals": "W at 2.03 Å (5 O), In at 2.13 Å (6 O)", "Bader_charge_e": 0.61}]}, "end_over_the_start_eV": {"r²SCAN": 0.81, "HSE06": 0.88, "DD-PBE0": 0.89, "HISS": 1.0, "HSE06, relaxed": 0.85}, "barrier_eV": {"r²SCAN": 1.06, "HSE06": 1.06, "DD-PBE0": 1.07, "HISS": 1.12, "HSE06, relaxed": 1.05}, "barrier's_range_across_methods": {"eV": 0.07, "percent_of_their_mean": 7}, "zero-point_change_eV": -0.09, "rates": {"100 °C": {"prefactor_THz": 1100.0, "log10_of_the_rate_per_second": {"r²SCAN": 0.7, "HSE06": 0.7, "DD-PBE0": 0.6, "HISS": -0.1, "HSE06, relaxed": 0.9}, "range_in_decades": 1.0, "H's_rate_over_D's": 2.2}, "250 °C": {"prefactor_THz": 530.0, "log10_of_the_rate_per_second": {"r²SCAN": 4.5, "HSE06": 4.5, "DD-PBE0": 4.4, "HISS": 3.9, "HSE06, relaxed": 4.6}, "range_in_decades": 0.7, "H's_rate_over_D's": 1.8}, "400 °C": {"prefactor_THz": 360.0, "log10_of_the_rate_per_second": {"r²SCAN": 6.6, "HSE06": 6.6, "DD-PBE0": 6.6, "HISS": 6.2, "HSE06, relaxed": 6.7}, "range_in_decades": 0.5, "H's_rate_over_D's": 1.5}}}, {"hop": "the proton moves to another O", "saddles_on_the_way": 3, "H_moves_Å": [3.94], "film's_change": {"furthest_move": "O by 1.15 Å", "move_over_0.5_Å": "2 O and 1 Zn", "bonds_broken": "1 In–O", "bonds_made": "2 Zn–O"}, "saddle": {"its_unstable_mode_moves_most": "H", "hydrogen": [{"nearest_O_Å": 1.176, "next_O_Å": 1.32, "between_those_O_Å": 2.45, "nearest_O's_metals": "Zn at 2.05 Å (5 O), In at 2.10 Å (6 O), In at 2.16 Å (5 O)", "Bader_charge_e": 0.59}], "atoms_within_3.5_Å_of_the_moving_H_xyz": "H 0.00 0.00 0.00; O 0.19 1.10 -0.36; O 0.16 -1.30 0.10; Zn -0.64 0.28 -2.05; In 2.09 0.23 -0.56; O 1.68 0.30 1.74; In -0.24 -1.38 2.14; O -2.37 0.50 -1.04; O 1.29 -0.54 -2.34; In -2.48 1.33 0.95; O -2.00 -0.16 2.27; In 0.73 -2.54 -1.72; O -0.75 2.55 1.72; O -1.13 -1.73 -2.45; In 0.70 3.13 0.18; In -2.85 -1.48 -1.17", "imaginary_wavenumber_cm⁻¹": 1098}, "end": {"hydrogen_is": "a hydroxyl", "hydrogen": [{"nearest_O_Å": 0.966, "next_O_Å": 2.02, "between_those_O_Å": 2.6, "nearest_O's_metals": "In at 2.13 Å (5 O), Zn at 2.15 Å (5 O), In at 2.16 Å (6 O)", "Bader_charge_e": 0.58}]}, "end_over_the_start_eV": {"r²SCAN": 0.46, "HSE06": 0.41, "DD-PBE0": 0.41, "HISS": 0.45, "HSE06, relaxed": 0.4}, "barrier_eV": {"r²SCAN": 1.12, "HSE06": 1.1, "DD-PBE0": 1.11, "HISS": 1.23, "HSE06, relaxed": 1.09}, "barrier's_range_across_methods": {"eV": 0.14, "percent_of_their_mean": 12}, "zero-point_change_eV": -0.13, "rates": {"100 °C": {"prefactor_THz": 2100.0, "log10_of_the_rate_per_second": {"r²SCAN": 0.2, "HSE06": 0.4, "DD-PBE0": 0.3, "HISS": -1.3, "HSE06, relaxed": 0.6}, "range_in_decades": 1.9, "H's_rate_over_D's": 5.6}, "250 °C": {"prefactor_THz": 530.0, "log10_of_the_rate_per_second": {"r²SCAN": 3.9, "HSE06": 4.1, "DD-PBE0": 4.0, "HISS": 2.9, "HSE06, relaxed": 4.2}, "range_in_decades": 1.3, "H's_rate_over_D's": 3.1}, "400 °C": {"prefactor_THz": 280.0, "log10_of_the_rate_per_second": {"r²SCAN": 6.1, "HSE06": 6.2, "DD-PBE0": 6.1, "HISS": 5.2, "HSE06, relaxed": 6.3}, "range_in_decades": 1.0, "H's_rate_over_D's": 2.4}}}]}, {"charge": "−1", "start": {"hydrogen_is": "H on metal", "hydrogen": [{"nearest_O_Å": 2.8, "its_metals": "Zn at 1.66 Å (3 O), In at 1.90 Å (4 O)", "Bader_charge_e": -0.41}]}, "search": "60 relaxations at neighbouring places, 30 NEBs and 37 saddles", "ionising": "It can give electrons to the conduction band, as it becomes a hydroxyl. In r²SCAN the lowest such way found has its top 2.08 eV over the start. That is only an upper bound, and has no rate, since the band lies well over its true edge at this k-point.", "hops": [{"hop": "H moves among the metals", "saddles_on_the_way": 1, "H_moves_Å": [2.0], "film's_change": {"furthest_move": "O by 1.09 Å", "move_over_0.5_Å": "1 O and 2 Zn", "bonds_broken": "2 In–O, 1 W–O and 1 Zn–O", "bonds_made": "1 In–O and 1 W–O"}, "saddle": {"its_unstable_mode_moves_most": "H", "hydrogen": [{"nearest_O_Å": 2.34, "its_metals": "Zn at 1.54 Å (3 O)", "Bader_charge_e": -0.33}], "atoms_within_3.5_Å_of_the_moving_H_xyz": "H 0.00 0.00 0.00; Zn 0.86 -0.89 -0.93; O -1.27 1.79 0.80; Zn -1.10 0.31 -2.55; O 0.82 0.34 -2.71; O 2.72 -1.15 -0.34; O -1.41 -2.60 0.70; In 2.78 0.65 1.07; O 0.35 -2.63 -1.67; O -2.05 1.69 -1.69; O 1.55 2.15 1.70; O -0.29 0.24 3.26; O 1.17 -2.87 1.61; W -2.91 1.93 0.12", "imaginary_wavenumber_cm⁻¹": 199}, "end": {"hydrogen_is": "H on metal", "hydrogen": [{"nearest_O_Å": 2.666, "its_metals": "Zn at 1.64 Å (3 O), Zn at 1.78 Å (3 O)", "Bader_charge_e": -0.4}]}, "end_over_the_start_eV": {"r²SCAN": 0.22, "HSE06": 0.12, "DD-PBE0": 0.12, "HISS": -0.01, "HSE06, relaxed": 0.1}, "barrier_eV": {"r²SCAN": 0.44, "HSE06": 0.39, "DD-PBE0": 0.4, "HISS": 0.32, "HSE06, relaxed": 0.38}, "barrier's_range_across_methods": {"eV": 0.12, "percent_of_their_mean": 32}, "zero-point_change_eV": 0.01, "rates": {"100 °C": {"prefactor_THz": 5.2, "log10_of_the_rate_per_second": {"r²SCAN": 6.8, "HSE06": 7.4, "DD-PBE0": 7.4, "HISS": 8.5, "HSE06, relaxed": 7.6}, "range_in_decades": 1.7, "H's_rate_over_D's": 1.3}, "250 °C": {"prefactor_THz": 5.8, "log10_of_the_rate_per_second": {"r²SCAN": 8.5, "HSE06": 9.0, "DD-PBE0": 9.0, "HISS": 9.7, "HSE06, relaxed": 9.1}, "range_in_decades": 1.2, "H's_rate_over_D's": 1.3}, "400 °C": {"prefactor_THz": 6.1, "log10_of_the_rate_per_second": {"r²SCAN": 9.5, "HSE06": 9.8, "DD-PBE0": 9.8, "HISS": 10.4, "HSE06, relaxed": 9.9}, "range_in_decades": 0.9, "H's_rate_over_D's": 1.3}}}, {"hop": "from H on metal to a hydroxyl", "saddles_on_the_way": 1, "H_moves_Å": [1.88], "film's_change": {"furthest_move": "In by 0.70 Å", "move_over_0.5_Å": "1 In", "bonds_broken": "1 In–O"}, "saddle": {"its_unstable_mode_moves_most": "H", "hydrogen": [{"nearest_O_Å": 1.445, "next_O_Å": 2.89, "between_those_O_Å": 3.76, "nearest_O's_metals": "W at 1.89 Å (5 O), In at 2.34 Å (6 O)", "its_metals": "In at 2.08 Å (3 O), Zn at 2.11 Å (3 O)", "Bader_charge_e": 0.04}], "atoms_within_3.5_Å_of_the_moving_H_xyz": "H 0.00 0.00 0.00; O -1.04 0.95 0.32; In 1.95 -0.10 0.73; Zn 0.77 -1.55 -1.21; O 0.62 -0.32 -2.80; O 1.58 1.66 1.77; In 0.19 2.92 0.63; W -2.85 1.28 -0.13; O -2.17 1.13 -2.01; O -0.42 -0.34 3.20; O 0.96 2.85 -1.27; Zn -1.32 -0.23 -3.02", "imaginary_wavenumber_cm⁻¹": 1317}, "end": {"hydrogen_is": "a hydroxyl", "hydrogen": [{"nearest_O_Å": 0.973, "next_O_Å": 2.43, "between_those_O_Å": 2.58, "nearest_O's_metals": "W at 2.02 Å (5 O), In at 2.37 Å (6 O)", "Bader_charge_e": 0.55}], "trapped_electrons": {"of_the_highest_filled_level": "In with 3 O has 23% (and gains 0.76 e), Zn with 3 O has 18% (and gains 0.40 e)", "closest_of_those_metals": "In–Zn at 2.60 Å, against 3.39 in the perfect film"}}, "end_over_the_start_eV": {"r²SCAN": 0.11, "HSE06": 0.09, "DD-PBE0": 0.1, "HISS": 0.3, "HSE06, relaxed": 0.09}, "barrier_eV": {"r²SCAN": 1.06, "HSE06": 1.13, "DD-PBE0": 1.15, "HISS": 1.39, "HSE06, relaxed": 1.13}, "barrier's_range_across_methods": {"eV": 0.33, "percent_of_their_mean": 28}, "zero-point_change_eV": -0.11, "rates": {"100 °C": {"prefactor_THz": 1900.0, "log10_of_the_rate_per_second": {"r²SCAN": 0.9, "HSE06": 0.0, "DD-PBE0": -0.2, "HISS": -3.5, "HSE06, relaxed": 0.0}, "range_in_decades": 4.5, "H's_rate_over_D's": 4.7}, "250 °C": {"prefactor_THz": 470.0, "log10_of_the_rate_per_second": {"r²SCAN": 4.4, "HSE06": 3.8, "DD-PBE0": 3.6, "HISS": 1.2, "HSE06, relaxed": 3.8}, "range_in_decades": 3.2, "H's_rate_over_D's": 2.4}, "400 °C": {"prefactor_THz": 290.0, "log10_of_the_rate_per_second": {"r²SCAN": 6.5, "HSE06": 6.0, "DD-PBE0": 5.9, "HISS": 4.0, "HSE06, relaxed": 6.0}, "range_in_decades": 2.5, "H's_rate_over_D's": 1.9}}}]}], "note_on_the_runs": "A run of rough relaxations has up to four, with the time of all and the steps of the longest.", "run_times": ["rough r²SCAN relaxations of a search, in our DFT code, 22 runs (156 atoms): 229 to 3,282 s each on 4 vCPUs (AMD EPYC, AMD EPYC 9755, Intel Xeon).", "rough r²SCAN bands, with their saddles and descents, in our DFT code, 49 runs (156 atoms): 164 to 5,400 s each on 4 vCPUs (AMD EPYC, AMD EPYC 9755, Intel Xeon).", "r²SCAN saddle search and single point, in our DFT code, 6 runs (156 atoms): 301 to 669 s each on 8 vCPUs (AMD EPYC, Intel Xeon).", "single points in HSE06, DD-PBE0, HISS, with the search for lower states, in our DFT code, 10 runs (156 atoms): 43 to 100 s each on one H100.", "HSE06 saddle search and single point, in our DFT code, 5 runs (156 atoms): 40 to 72 s each on one H100.", "r²SCAN relaxation and single point, in our DFT code, 5 runs (156 atoms): 299 to 485 s each on 8 vCPUs (AMD EPYC, Intel Xeon).", "HSE06 relaxation and single point, in our DFT code, 5 runs (156 atoms): 24 to 33 s each on one H100.", "the whole cell's rough r²SCAN force constants, by finite differences, in our DFT code, 7 runs (156 atoms): 161 to 202 s each on one H100."]}